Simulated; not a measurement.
{"formula": "CsK2PdO2", "space_group": "Pnnm", "property": "altermagnetism and spin splitting", "method": {"name": "r²SCAN+rVV10", "program": "dft", "known_error": "Its classing of a given order agreed with a second analysis for all 137 antiferromagnets in our tests, so it is as sure as the calculated order and structure."}, "notes": ["These values belong to the calculated collinear order, which may well not be the real one, and another order would have others.", "The remaining notes are on the crystal's structure and ground state.", "Without a U, the gap in r²SCAN+rVV10 of a compound with moments on an open d shell can be several times too narrow.", "r²SCAN+rVV10 can choose the wrong magnetic order, or give one to a crystal that really has none."], "caution": "Some of these results are doubtful; see the notes after them.", "values": {"is_altermagnet": false, "largest_spin_moment_within_a_sphere_μB": 0.46, "best_other_order_less_best_altermagnet_meV_per_magnetic_atom": -0.5}, "structure": {"cell": {"a": 6.012, "b": 10.282, "c": 4.599}, "sites": [["Cs", "2a", 0, 0, 0], ["K", "4g", 0.4197, 0.2279, 0], ["Pd", "2c", 0, 0.5, 0], ["O", "4g", 0.2267, 0.6343, 0]], "relaxed_in": "r²SCAN+rVV10", "starting_structure": "a calculated one from the Alexandria database"}, "ground_state": {"method": "r²SCAN+rVV10", "program": "dft", "energy_above_hull_meV_per_atom": 60, "magnetic_order": "antiferromagnetic", "kind_of_order_is_decided_in_this_method": false}, "notes_on_the_results": {"notes": ["In the calculated order, spins are opposed in all of the Pd–Pd pairs at 4.60 Å and in all at 6.01 Å. The real crystal's pattern can be another.", "It isn't an altermagnet, since a translation takes one spin's atoms to the other's, which makes the two spins' bands the same at every k-point. Of the orders that were searched, the best altermagnet lies within 1 meV per Pd of it, which is too close to rank. That compares the best order of each sort on the structure and k-points of the search's rougher runs, and so leaves out what each gains by relaxing.", "The remaining notes are on the crystal's structure and ground state.", "The magnetic order is undecided, since the lowest states are too close to rank with confidence.", "The gap depends on the order: in r²SCAN+rVV10 and on the same k-points, another state, with a net moment of 1.0 μB per formula unit, has a gap that is 0.07 eV narrower."]}}